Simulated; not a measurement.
{"formula": "BaPt2InSn", "space_group": "P4/nmm", "property": "orbital make-up of the electronic states", "method": {"name": "r²SCAN, with Löwdin's projections of the states", "program": "our DFT code", "known_error": "In our tests on 61 crystals, our DFT code and VASP agreed within 0.05 eV on a centre and 1 point on a share nine times in ten, but another choice of orbitals often changes a share by 10 to 60% of itself, and typically moves a centre by 0.1 eV, or by 0.3 for an early metal's d and 0.7 for a metal's p."}, "notes": ["Our DFT code projects the states on free atoms' orbitals, made orthogonal by Löwdin's method, and our own script averages over energy, so counts and shares are approximate.", "A shell's centre is the mean energy of the middle 80% of its filled states, over all its element's atoms, and its marks are the means around their 10% and 90% points. Its count includes its share of the bonds, so a formally empty shell has one too.", "Energies are from the Fermi level, and states are counted down to −12 eV, or −17 for Ba 5p, In 5s, In 5p, Sn 5s and Sn 5p. A shell may have gaps between its marks, so its centre is a mean and needn't be a level. Weight in a distant band can pull a mark far out, and the centre too.", "Densities of states are of both spins, and are converged to about 5%, except beside narrow peaks and in dips. Those at the Fermi level are averaged over about 0.1 eV, so beside a steep edge they take in its tail.", "The rest of the states lies in shells that aren't named, such as most elements' outer s, or in no orbital, as between the atoms. Most metals' empty p shells aren't projected on, so their neighbours' counts and shares take in part of that weight.", "The empty d shell of Ba is projected on for the shares, and not for the counts.", "The d shell of Ba is wide enough to take in part of the neighbours' states, so its weight at the Fermi level can be too high.", "These states are calculated without spin–orbit coupling, which would split Ba 5p, In 5p, Pt 5d and Sn 5p."], "caution": "The crystal's structure or ground state is in some doubt; see the notes after the results.", "values": {"filled_shells": {"Ba 5p": {"electrons_per_atom": 6.0, "centre_eV": -13.46, "lower_mark_eV": -13.6, "upper_mark_eV": -12.7}, "Pt 5d": {"electrons_per_atom": 9.2, "centre_eV": -3.05, "lower_mark_eV": -4.4, "upper_mark_eV": -1.8}, "In 5s": {"electrons_per_atom": 1.4, "centre_eV": -5.69, "lower_mark_eV": -7.5, "upper_mark_eV": -1.0}, "In 5p": {"electrons_per_atom": 2.2, "centre_eV": -2.93, "lower_mark_eV": -6.6, "upper_mark_eV": -0.4}, "Sn 5s": {"electrons_per_atom": 1.5, "centre_eV": -7.42, "lower_mark_eV": -9.6, "upper_mark_eV": -2.0}, "Sn 5p": {"electrons_per_atom": 2.8, "centre_eV": -3.07, "lower_mark_eV": -6.9, "upper_mark_eV": -0.4}}, "states_at_the_fermi_level_per_eV_per_atom": 0.42, "mean_states_per_eV_per_atom_in_ranges_from_the_fermi_level": {"−1.5 to 0 eV": 0.47, "−0.3 to 0 eV": 0.46, "0 to 0.3 eV": 0.41, "0 to 1.5 eV": 0.46}, "shares_at_the_fermi_level_percent": {"Sn 5p": 24, "Pt 5d": 22, "Ba 5d": 20, "In 5p": 18, "In 5s": 5, "Sn 5s": 2, "the rest": 10}, "states_at_the_fermi_level_per_eV_per_atom_of_its_element": {"Ba 5d": 0.41, "Pt 5d": 0.23, "In 5s": 0.097, "In 5p": 0.38, "Sn 5s": 0.037, "Sn 5p": 0.49}}, "structure": {"origin_choice": 2, "cell": {"a": 4.813, "c": 10.542}, "sites": [["Ba", "2c", 0.25, 0.25, 0.239], ["Pt", "2a", 0.75, 0.25, 0], ["Pt", "2c", 0.25, 0.25, 0.6206], ["In", "2c", 0.25, 0.25, 0.8794], ["Sn", "2b", 0.75, 0.25, 0.5]], "relaxed_in": "r²SCAN", "starting_structure": "a calculated one from the Open Quantum Materials Database"}, "ground_state": {"method": "r²SCAN", "program": "our DFT code", "energy_above_hull_meV_per_atom": 29, "magnetic_order": "none"}, "notes_on_the_results": {"notes": ["Within 1.5 eV of the Fermi level the density of states, per eV and atom and averaged over about 0.1 eV, is highest (0.61) at −0.75 eV. Within 1.5 eV of the Fermi level it is lowest (0.34) at the lower end of that range.", "The remaining notes are on the crystal's structure and ground state.", "The crystal lies 29 meV per atom above another structure of this formula, one from OQMD in space group P2_1/m."]}, "run_times": {"this_property": ["Our DFT code, r²SCAN single point with density of states, 2 runs (10 atoms, 256 k-points, 1,372-point k-mesh for the density of states): 16 to 40 s each on 16 vCPUs.", "Of these, the runs added for the analysis of the shells (methods run: r²SCAN) used 11 vCPU-minutes.", "Of these, the runs added for the analysis of the Fermi level (methods run: r²SCAN) used 4.3 vCPU-minutes.", "A calculation may also rest on runs that weren't added for it."]}}